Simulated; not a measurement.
{"film": "amorphous Ga–Zn oxide (Ga:Zn = 1:2)", "defect": "one F in place of an O", "series": "F atoms in place of O in amorphous Ga–Zn oxide (Ga:Zn = 1:2), from site to site", "method": "Plane-wave PAW DFT in our DFT code, at the one k-point (¼, ¼, ¼) and at the film's own fixed lattice. r²SCAN found the structures, with the middle of a smooth cutoff at 330 eV in the searches and then at 540 eV. HSE06, DD-PBE0 and HISS are single points at those structures, at 510 eV. DD-PBE0 has 1/ε∞ = 0.302 of exact exchange, by the film's calculated ε∞, and HISS is a double range-separated hybrid. An even number of electrons was relaxed without spin, and then tested for a lower magnetic state in r²SCAN, but not in the hybrids. \"HSE06, relaxed\" is no single point, but has each structure converged again in HSE06. At each charge DFT relaxed starting structures about the site. Where a first round of those gave a form of the wanted sort, with an even number of electrons, a learned potential proposed more. The lowest form of that sort was taken, which needn't be the lowest in the cell. Where hops were searched, it then settled, step by step, into any lower minimum that it reaches with its charge kept, either over less than 0.2 eV or, if that minimum is no hop away, by a way no higher than its lowest hop. The film wasn't annealed about it. At +1 it's the ion F⁻ at the chosen O's site, or within 2.5 Å of it. At −1, r²SCAN searched for a form that traps two further electrons on metals, of which one lies within 4.2 Å of that site or of the ion. Where there is none, or the level (+1/−1) lies over the conduction edge, it's a shallow donor as far as this search shows, and any such trap is at most metastable. Its starts had the ion at or beside its site, so that form and level are for an ion that has had no time to diffuse away. Parting into a neutral vacancy and a distant ion is often lower, and is estimated apart, where both were calculated. That adds the vacancy's formation energy to that of the added ion that is its cell's lowest in r²SCAN, with no interaction or barrier. Charge 0 wasn't searched, since all three traps of one electron that we tested gave it to the band in a larger cell. A formation energy has the Fermi level at the same method's conduction edge, counts F from ½F₂ and O from ½O₂ at rest, and has Kumagai and Oba's correction for a charge's images. A level (q/q′) is the Fermi level at which those charges' lowest forms tie. Unless they say otherwise, levels are counted from the same method's conduction edge in the perfect cell, with its atoms at rest, so a positive one is in the band. The valence edge is that cell's highest filled level, and a level under it means that the holes would rather be in the band. Two charges' forms may lie at different places, and what is calculated from both then includes the energy of that move. The edges are from a 2×2×2 mesh through Γ. Electrons that spread over more than a quarter of the atoms are the band's, and give no value. Atoms' charges and spins, lengths and harmonic wavenumbers are r²SCAN's, the last with all but the defect's own atoms held. A free energy adds the ideal gases, those atoms' modes and an O₂'s spin states, less the chosen O's three modes for each O of the film that those atoms include or replace, and no other change in the film's vibrations or edges. To see whether the glass itself had relaxed, each of r²SCAN's forms was undone and relaxed, which can miss a gain. A form one hop away wasn't, and may include one. It's the end of a hop that was recorded, and others may end lower. In, Ga and Zn count as bonded to O, F or N within 2.65, 2.35 and 2.5 Å, and to Cl within 0.35 more. Two anions are bonded within 2.1 Å, or 2.3 with Cl. A metal's count of O leaves out an added O₂. Its bond to O is broken or made if it passes that length by 0.15 Å on both sides. Coordinates are in Å from the middle of the defect's anions, or from the O that has most of a lone hole, as are a form's distances to the chosen site and to other forms. The film's change leaves out any atom that is added or taken out, with its bonds.", "film's_making": "The film is modelled by 7 cubic, periodic and stoichiometric cells of 156 atoms, with no surface and no hydrogen of their own. A learned potential cooled each from a melt, at 30 K/ps from 1,900 to 700 K, at no pressure. Most compositions were cooled more slowly, but those like this one then tend to crystallise. 1 more of this film's cells was dropped for beginning to crystallise. r²SCAN relaxed the cells to zero pressure, though a cube keeps a shear stress of about 1 GPa, and aged them: it put a vacancy (neutral, and +2) or a proton at each O, or a hydride beside each metal atom, relaxed, undid that and relaxed again, and kept any form that was over 0.04 eV lower with no O–O or metal–metal bond. A wider search can still find lower ones. A sputtered or ALD film isn't made so, and its structure may differ.", "known_errors": "At 30 sites of ten such defects in three compositions, r²SCAN's search was repeated with up to twice the starts and other random shakes. Of their 55 forms, 51 kept their energy within 0.05 eV. The other four differed by 0.3 to 0.5 eV (20 to 35% of r²SCAN's mean gap), two each way, so a search can miss a lower form. The two that fell were among the five traps beside F or Cl, so the level (+1/−1) may well be too high, there by 0.15 eV. In cells four times as large, relaxed again in r²SCAN at the lower cutoff and with no new search, 55 formation energies moved by 0.13 eV, and 39 levels by 0.12 (root mean squares; both about 9% of that gap). Those of charged added O, of two holes and of two trapped electrons moved by up to 0.5. At the same structures, 16 r²SCAN levels differed in VASP by 0.04 eV, and 47 formation energies by 0.08 (root mean squares; 3 and 6% of that gap). From each method's conduction edge, 27 two-electron levels of added O, and of N, F or Cl in an O's place, lay on average 0.60 eV higher in r²SCAN than in the RPA with G₀W₀'s edge, and 0.42 higher in HSE06 (20 and 14% of G₀W₀'s gap). DD-PBE0's and HISS's differed from the RPA's by 2 and 4% of it (root mean squares).", "lab_check": "No energy or level of this defect in an amorphous film was compared with a measurement, so those and their trends with composition are unchecked. In crystals, the enthalpies of making ZnF₂ and GaF₃ from their metals' oxides and F₂, with O₂ given off, were compared with measured ones, at 298 K and with r²SCAN's harmonic modes. HSE06's were 2.5% off (0.05 eV for each F; a root mean square), within our bar of 0.2 eV, r²SCAN's and DD-PBE0's 3%, and HISS's 6%. In crystalline In₂O₃ and ZnO, r²SCAN's search found no form that traps further electrons. That agrees with measured films of In₂O₃ and (Mg,Zn)O, in which F is a shallow donor, though most of their F gives no carrier. HSE06's gap of amorphous InGaZnO₄ is 21% under measured ones, and DD-PBE0's and HISS's are 8 to 9% over.", "cell": {"atoms": "Ga24 Zn48 O84", "side_Å": 12.54, "film's_density_g/cm³": 5.14}, "site": "cell 6, site 73 (GaZn2), an O that was chosen at random, apart from its cell's others", "that_O_in_the_perfect_film": {"its_metals_(and_how_many_O_each_has)": "Ga at 1.82 Å (4 O), Zn at 1.92 Å (4 O), Zn at 1.99 Å (4 O)", "Bader_charge_e": -1.32, "electron's_potential_energy_over_the_mean_at_O_eV": 0.64, "atoms_within_3.5_Å_of_it_xyz": "O 0.00 0.00 0.00; Ga -1.28 -0.64 1.12; Zn 1.86 0.16 -0.45; Zn -0.51 1.22 -1.49; O 1.38 1.60 -1.77; O -2.76 -0.99 0.09; O -1.80 0.82 2.18; O -0.89 -2.00 2.24; O -1.43 2.77 -0.65; O -1.47 0.27 -2.87; Zn -2.56 -0.87 -1.79; Zn -0.06 1.43 3.07; Zn -1.92 2.50 1.26; O 3.08 1.06 1.01"}, "cell's_gap_eV": {"r²SCAN": 1.54, "HSE06": 2.76, "DD-PBE0": 3.98, "HISS": 3.66, "HSE06, relaxed": 2.77}, "calculated_static_permittivity_in_the_correction": 10.6, "charges": [{"charge": "+1", "starting_structures": "24", "it_is": "a fluoride ion", "its_anions": [{"atom": "F", "its_metals_(and_how_many_O_each_has)": "Ga at 1.92 Å (3 O), Zn at 2.15 Å (3 O), Zn at 2.34 Å (3 O)", "Bader_charge_e": -0.8}], "from_the_chosen_site_Å": 0.09, "film's_change": {"furthest_move": "Zn by 0.27 Å"}, "atoms_within_3.5_Å_xyz": "F 0.00 0.00 0.00; Ga -1.41 -0.62 1.15; Zn 2.03 0.28 -0.67; Zn -0.53 1.49 -1.72; O 1.36 1.58 -1.89; O -1.77 0.90 2.12; O -2.76 -0.92 0.01; O -0.88 -1.97 2.17; O -1.38 0.29 -2.91; O -1.42 2.85 -0.71; Zn -2.57 -0.82 -1.89; O 3.09 1.09 0.90; Zn -0.03 1.57 3.06; Zn -1.93 2.59 1.20", "its_own_atoms'_wavenumbers_cm⁻¹": [404, 185, 154], "formation_energy_eV": {"r²SCAN": -0.86, "HSE06": -0.58, "DD-PBE0": -0.1, "HISS": -0.24, "HSE06, relaxed": -0.57}, "of_which_the_images'_correction_in_r²SCAN_eV": 0.16, "to_add_for_a_free_energy_eV": {"against": "1 bar of F₂ and 0.2 bar of O₂", "100 °C": -0.07}}, {"charge": "−1", "starting_structures": "34, of which 15 shared their charge with a band, or had no bond to hold it", "it_is": "a fluoride ion, with two electrons trapped near it", "its_anions": [{"atom": "F", "its_metals_(and_how_many_O_each_has)": "Ga at 1.93 Å (3 O), Zn at 2.13 Å (3 O), Zn at 2.32 Å (3 O)", "Bader_charge_e": -0.81}], "trapped_electrons": {"of_the_highest_filled_level": "Zn with 3 O has 16% (and gains 0.49 e), Zn with 3 O has 15% (and gains 0.46 e), Zn with 4 O has 11% (and gains 0.22 e)", "closest_of_those_metals": "Zn–Zn at 2.60 Å, against 3.27 in the perfect film"}, "from_the_chosen_site_Å": 0.09, "film's_change": {"furthest_move": "O by 3.28 Å", "move_over_0.5_Å": "3 O and 1 Zn", "bonds_broken": "4 Zn–O", "bonds_made": "1 Ga–O and 6 Zn–O"}, "atoms_within_3.5_Å_xyz": "F 0.00 0.00 0.00; Ga -1.35 -0.73 1.16; Zn 2.03 0.28 -0.60; Zn -0.53 1.50 -1.70; O 1.36 1.49 -1.91; O -1.78 0.80 2.12; O -2.69 -1.03 -0.01; O -0.67 -1.99 2.19; O -1.37 0.27 -2.89; O -1.43 2.85 -0.69; Zn -2.55 -0.85 -1.91; Zn -1.89 2.48 1.20; Zn 0.01 1.40 3.07; O 3.08 1.00 0.97; O 3.21 -1.28 -0.47", "its_own_atoms'_wavenumbers_cm⁻¹": [412, 194, 153], "trapped_electrons'_Kohn–Sham_level_from_the_conduction_edge_eV": {"r²SCAN": -1.05, "HSE06": -1.8, "DD-PBE0": -2.87, "HISS": -2.36, "HSE06, relaxed": -1.75}, "formation_energy_eV": {"r²SCAN": 0.78, "HSE06": 0.66, "DD-PBE0": 0.25, "HISS": 0.72, "HSE06, relaxed": 0.64}, "to_add_for_a_free_energy_eV": {"against": "1 bar of F₂ and 0.2 bar of O₂", "100 °C": -0.07}}], "between_the_charges'_forms_in_r²SCAN_Å": {"+1 and −1": 0.1}, "levels_from_the_conduction_edge_eV": {"(+1/−1)": {"r²SCAN": 0.82, "HSE06": 0.62, "DD-PBE0": 0.17, "HISS": 0.48, "HSE06, relaxed": 0.6}}, "stablest_of_these_charges_at_the_conduction_edge,_before_any_hop": {"r²SCAN": "+1", "HSE06": "+1", "DD-PBE0": "+1", "HISS": "+1", "HSE06, relaxed": "+1"}, "those_methods_agree_on_it": true, "formation_energy_of_this_site's_bare_vacancy,_before_any_settling_elsewhere,_by_charge_eV": {"+2": {"r²SCAN": 4.67, "HSE06": 5.14, "DD-PBE0": 6.2, "HISS": 6.14, "HSE06, relaxed": 5.16}, "0": {"r²SCAN": 3.94, "HSE06": 3.8, "DD-PBE0": 3.9, "HISS": 4.2, "HSE06, relaxed": 3.79}}, "energy_of_filling_it_from_½F₂,_with_electrons_at_the_conduction_edge_eV": {"from charge 0 to +1": {"r²SCAN": -4.8, "HSE06": -4.38, "DD-PBE0": -4.0, "HISS": -4.44, "HSE06, relaxed": -4.36}, "from charge +2 to +1": {"r²SCAN": -5.53, "HSE06": -5.72, "DD-PBE0": -6.3, "HISS": -6.38, "HSE06, relaxed": -5.73}}, "if_it_parts_into_that_vacancy_and_a_distant_ion": {"added_ions_compared_in_this_cell": 2, "formation_energy_of_the_lowest_at_−1_eV": {"r²SCAN": -3.76, "HSE06": -3.83, "DD-PBE0": -4.41, "HISS": -4.45, "HSE06, relaxed": -3.84}, "its_sum_with_the_neutral_vacancy's_eV": {"r²SCAN": 0.18, "HSE06": -0.03, "DD-PBE0": -0.5, "HISS": -0.25, "HSE06, relaxed": -0.05}, "that_sum_over_the_searched_form_at_−1_eV": {"r²SCAN": -0.6, "HSE06": -0.69, "DD-PBE0": -0.75, "HISS": -0.97, "HSE06, relaxed": -0.68}, "level_(+1/−1)_with_that_sum,_from_the_conduction_edge_eV": {"r²SCAN": 0.52, "HSE06": 0.28, "DD-PBE0": -0.2, "HISS": 0.0, "HSE06, relaxed": 0.26}}, "notes": ["At charge −1, the film doesn't go back once the defect is undone, but in r²SCAN stays 2.40 eV over where it began.", "In r²SCAN, HSE06, DD-PBE0, HISS and relaxed HSE06 it's a shallow donor here, unless the ion can leave its site behind, and this form at −1 is at most metastable."], "note_on_the_runs": "A run of rough relaxations has up to four, with the time of all and the steps of the longest.", "run_times": ["rough r²SCAN relaxations of a search, in our DFT code, 28 runs (156 atoms): 73 to 2,895 s each on 4 vCPUs (AMD EPYC, Intel Xeon).", "relaxations with a learned potential, and not DFT (156 atoms): 5 s on one shared H100.", "r²SCAN relaxation and single point, in our DFT code, 4 runs (156 atoms): 166 to 351 s each on 8 vCPUs (AMD EPYC, Intel Xeon).", "single points in HSE06, DD-PBE0, HISS, with the search for lower states, in our DFT code, 3 runs (156 atoms): 41 to 61 s each on one H100.", "HSE06 relaxation and single point, in our DFT code, 3 runs (156 atoms): 25 to 32 s each on one H100.", "r²SCAN force constants by finite differences, in our DFT code, 3 runs (156 atoms): 182 to 335 s each on 8 vCPUs (AMD EPYC, Intel Xeon).", "the molecule F₂ in each method, with its modes, in our DFT code (2 atoms): 195 s on 8 vCPUs (AMD EPYC).", "the molecule O₂ in each method, in our DFT code (2 atoms): 43 s on one H200.", "single points in r²SCAN, HSE06, DD-PBE0, HISS, with the search for lower states, in our DFT code (156 atoms): 105 s on one H100.", "single points in HSE06, with the search for lower states, in our DFT code (156 atoms): 33 s on one H100."]}